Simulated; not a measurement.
{"formula": "As4S3", "space_group": "Pnma", "property": "the elastic constants, and the bulk, shear and Young's moduli", "method": {"name": "small strains, starting from the crystal as relaxed in rVV10", "program": "VASP 6.6.1", "run_in": "rVV10", "as_run": ["VASP strained the relaxed crystal, in rVV10."], "in_general": "The cell is strained slightly along each independent direction, its atoms are relaxed, and the elastic constants are read from the stresses, in the ground state's own method and magnetic order. The moduli are Hill's means for a dense polycrystal at 0 K. They say how a perfect crystal gives at first, and nothing of when it yields or breaks. Our DFT code, VASP or ABINIT gives the forces and stresses, and our own scripts fit the constants to them. Outside our DFT code they also relax the atoms, and they correct VASP's stress for its cutoff.", "caveats": ["The moduli of chains, molecules or separate atoms can depend strongly on how dispersion forces are treated. In our tests on seven such crystals, rVV10 multiplied r²SCAN's bulk modulus by 1.0 to 2.1, most in a noble gas and least in those with hydrogen bonds.", "Another known form has the same space group, so a measurement may be of that."]}, "notes": ["VASP strained the relaxed crystal, in rVV10.", "The moduli of chains, molecules or separate atoms can depend strongly on how dispersion forces are treated. In our tests on seven such crystals, rVV10 multiplied r²SCAN's bulk modulus by 1.0 to 2.1, most in a noble gas and least in those with hydrogen bonds."], "caution": "Some of these results are doubtful; see the notes after them.", "structure": {"cell": {"a": 8.967, "b": 8.047, "c": 10.201}, "sites": [["As", "4c", 0.037, 0.25, 0.072], ["As", "4c", 0.1578, 0.25, 0.5625], ["As", "8d", 0.1382, 0.5903, 0.7766], ["S", "4c", 0.407, 0.25, 0.6184], ["S", "8d", 0.167, 0.0356, 0.4128]], "relaxed_in": "rVV10", "starting_structure": "a measured one from the Crystallography Open Database"}, "values": {"bulk_modulus_in_GPa": 14, "shear_modulus_in_GPa": 6, "Young's_modulus_in_GPa": 16}, "notes_on_the_results": {"notes": ["Elastic constants in GPa (atoms relaxed under strains of about 1%, x along a and y in the plane of a and b): C₁₁ = 23.0, C₁₂ = 11.4, C₁₃ = 11.6, C₂₂ = 16.2, C₂₃ = 13.3, C₃₃ = 19.6, C₄₄ = 8.9, C₅₅ = 11.1, C₆₆ = 8.1.", "A polycrystal, by Hill's mean: bulk modulus 14.5 GPa, shear modulus 6.1 GPa, Young's modulus 16.1 GPa, Poisson's ratio 0.31. The crystal is so anisotropic that the mean is only a rough guide, since Reuss's and Voigt's bounds put the shear modulus between 5.1 and 7.1 GPa."]}, "run_times": {"this_calculation": ["The learned potential PET-OMat, finite-difference Hessian to precondition DFT's relaxation, 7 runs (28 atoms): 13 to 16 s each on 4 vCPUs (AMD EPYC), summing to 1.8 min.", "VASP, rVV10 relaxation in a fixed cell for the elastic constants, 7 runs (28 atoms, 36 k-points): from 6.2 min (2 steps) to 20 min (5 steps) on 32 vCPUs, summing to 83 min.", "Together these used 45 vCPU-hours."]}}